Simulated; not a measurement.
{"formula": "PbTi2O6", "space_group": "C2/m", "property": "point defect", "of": {"defect": "Pb on Ti's site"}, "method": {"name": "HSE06 supercell at one k-point, with the atoms held where r²SCAN left them after a search in PBEsol, and corrected for its size", "program": "VASP 6.6.1, with our DFT code for the band gap and the permittivities, and pydefect 0.10.1 for the correction"}, "notes": ["Charges from +2 to −2 were calculated, in a supercell of 72 atoms whose images lie 9.8 Å apart. There, at one mean-value k-point, away from Γ, VASP relaxed 16 defect structures with PBEsol, and then, with r²SCAN, the best at each charge that the defect held. A relaxation stops, often at its first step in the second functional, once it is predicted to gain under 4 meV more in the first or 8 meV in the second, and that gain is counted. One that runs out of steps may have up to 50 meV left. The size correction (after Kumagai and Oba) uses a static permittivity of 19 to 50 by axis.", "An electron that might trap itself beside it wasn't sought. Only the nearest neighbours are listed, so longer bonds may be left out.", "The remaining notes are on the crystal's structure and ground state.", "The gap in r²SCAN is typically 20 to 30% too narrow, by our tests."], "caution": "Some of these results are doubtful; see the notes after them.", "values": {"host_band_gap_eV": 2.22, "stable_charges": null, "transition_levels": [{"charges": "+1/0", "above_valence_band_eV": null, "below_conduction_band_eV": null}]}, "structure": {"cell": {"a": 9.827, "b": 3.657, "c": 6.711, "beta": 115.84}, "sites": [["Pb", "2a", 0, 0, 0], ["Ti", "4i", 0.177, 0, 0.6155], ["O", "4i", 0.0156, 0, 0.6932], ["O", "4i", 0.2899, 0, 0.4145], ["O", "4i", 0.3484, 0, 0.8946]], "relaxed_in": "r²SCAN", "starting_structure": "a calculated one, made by putting other elements into a structure from the Materials Project or the Crystallography Open Database and relaxing it with the learned potential PET-OMat"}, "ground_state": {"method": "r²SCAN", "program": "our DFT code", "energy_above_hull_meV_per_atom": 17, "magnetic_order": "none"}, "notes_on_the_results": {"notes": ["VASP then ran HSE06 on three of the defect's structures and on the perfect cell, with the atoms held. Those are the states that were stable in r²SCAN or might become so, and the hybrid hasn't tested any other charge. The valence-band top is the perfect cell's highest level, moved by r²SCAN's step from its k-point to the true top, and the gap of 2.2 eV is HSE06's by our DFT code. These values leave out spin–orbit coupling, which widens the ground state's gap by 0.02 eV.", "The study in r²SCAN has these doubts. A hole traps itself beside it by 0.33 eV, and in the perfect crystal by 0.36 eV, so the defect hardly binds it, and the energy and levels at a charge of +1 aren't counted. The hybrid ran only on its structures, so a level beside a charge of +1 isn't settled here either.", "As the Fermi level rises through the gap, the defect's charge seems to go from +1 to 0. (+1/0) isn't settled, and came out 0.44 eV above the valence-band top and 1.78 eV below the conduction-band bottom. No negative state was found to be stable in the gap.", "Counting from the valence-band top, the study from r²SCAN's energies, in the same gap, has (+1/0) at 0.33 eV. That study's energy at a charge of +1 isn't plain r²SCAN's, whose self-interaction tends to spread a carrier. The trapped hole's energy is taken from its orbital, as calculated in the same structure without that carrier. Not all of that study's levels are settled.", "At a charge of 0, it has 6 O at 2.03 to 2.29 Å, where Ti had 6 O at 1.87 to 2.11 Å. At a charge of +1, with one unpaired electron and 81% of the atoms' spin on two O, it has 6 O at 2.04 to 2.27 Å, where Ti had 6 O at 1.87 to 2.11 Å.", "At a charge of +1, HSE06 leaves a force of 0.8 eV/Å, net of any in the perfect cell, on an atom, so that state might gain up to some tenths of an eV by relaxing. With self-interaction taken out, the study in r²SCAN traps a hole 0.33 eV from the valence-band top, at a charge of +1. Methods can differ by half an eV or more on such a carrier, even on one structure."], "on_the_method": {"known_error": "This sort of defect wasn't checked systematically, but donors' levels deeper than 0.1 eV were 0.3 eV from measured ones on average, and anion vacancies' 0.5 eV."}}, "run_times": {"this_property": ["Our DFT code, r²SCAN single point (9 atoms, 100 k-points): 9 s on 4 vCPUs (Intel Xeon Platinum 8488C).", "Our DFT code, HSE06 single point with band energies (9 atoms, 144 k-points, bands at 1 k-point): 53 s on 16 vCPUs (AMD EPYC).", "Our DFT code, r²SCAN single point with band energies (9 atoms, 225 k-points, bands at 4 k-points): 12 s on 4 vCPUs (AMD EPYC).", "Our DFT code, r²SCAN DFPT Γ-point phonons, permittivity and Born charges with their ground state (9 atoms, 144 k-points, further k-points of its own for the field's response): 31 s on 16 vCPUs (AMD EPYC).", "pydefect, finite-size charge corrections, 21 runs: 2 to 3 s each on 4 vCPUs, summing to 51 s.", "Its runs, timed or not, include those on the perfect crystal, and the semilocal search for the defect's structures."]}}